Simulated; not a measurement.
{"formula": "ZnVO3", "space_group": "Cmcm", "property": "effective masses", "method": {"name": "r²SCAN+U without spin–orbit coupling or phonons, as the bare bands' conductivity masses, averaged over each edge's carriers at 300 K", "program": "The DFT code and BoltzTraP2 26.3.1"}, "notes": ["A carrier's mass is the harmonic mean over directions.", "The distance to the next band is the least at one k-point, among the states within 0.1 eV of the edge.", "A density-of-states mass is that of one band with both spins which would hold as many carriers.", "The moments are held in their order, which a real crystal may have lost at 300 K. Another order, even of nearly the same energy, can halve or double a heavy mass.", "Values are capped at 50 mₑ. A heavier mass is only rough, and the interpolation's noise can make it far too light.", "These masses can depend strongly on the U, and with the same U two codes differed by a quarter in one of our tests. Real carriers in such a crystal may hop as small polarons, which are left out.", "Coordinates of k are in the reciprocal axes of the conventional cell.", "The remaining notes are on the crystal's structure and ground state.", "r²SCAN+U can choose the wrong magnetic order, or give one to a crystal that really has none.", "A U can give moments to a compound with one d electron that really has none, as it does the metal SrVO₃, and VO₂, whose ions really pair."], "caution": "Some of these results are doubtful; see the notes after them.", "values": {"electron_mass_mₑ": 2.3, "electron_masses_by_direction_mₑ": {"along c": 1.5, "along a": 1.9, "along b": 8.0}, "electron_density_of_states_mass_mₑ": 4.2, "effective_density_of_conduction_states_at_300_K_per_cm3": 2.2e+20, "conduction_bottom_at": "near k = (0, 0, 0.47)", "distance_to_the_next_conduction_band_of_its_spin_eV": 0.0, "distance_to_the_conduction_bottom_of_the_other_spin_eV": 0.34, "hole_mass_mₑ": 8.4, "hole_masses_by_direction_mₑ": {"along a": 3.7, "along c": 11, "along b": "over 50"}, "hole_density_of_states_mass_mₑ": 14, "effective_density_of_valence_states_at_300_K_per_cm3": 1.2e+21, "valence_top_at": "zone-boundary point k = (0.5, 0.5, 0.5)", "distance_to_the_next_valence_band_of_its_spin_eV": 0.0, "distance_to_the_valence_top_of_the_other_spin_eV": 1.09}, "structure": {"cell": {"a": 5.267, "b": 10.139, "c": 5.217}, "sites": [["Zn", "4c", 0, 0.0775, 0.25], ["V", "4c", 0, 0.4281, 0.25], ["O", "4c", 0, 0.2653, 0.25], ["O", "8e", 0.2639, 0, 0]], "relaxed_in": "r²SCAN+U (U = 1 eV on V)", "starting_structure": "a guess, made by putting other elements into another crystal's structure, and relaxing or resizing it with learned potentials"}, "ground_state": {"method": "r²SCAN+U", "program": "dft", "energy_above_hull_meV_per_atom": 5, "magnetic_order": "ferromagnetic", "kind_of_order_is_decided_in_this_method": false}, "notes_on_the_results": {"notes": ["Holes, whose edge lies at the zone-boundary point k = (0.5, 0.5, 0.5): 3.71 mₑ along a, 11.4 along c and 1200 along b, with a harmonic mean of 8.37. Their density-of-states mass, that of one band with both spins which would hold as many carriers as all their valleys do, is 13.5 mₑ. Two bands of one spin meet at the edge. The other spin's edge lies about 1.09 eV lower.", "HSE06 puts the conduction bottom near k = (0.55, 0, 0), so the electrons' masses may differ from these.", "The gap of these bands, 2.28 eV, is well under HSE06's, 3.89, but HSE06 can overstate the gaps of such compounds, so either may be the nearer.", "The remaining notes are on the crystal's structure and ground state.", "The magnetic order is undecided, since the lowest states are too close to rank with confidence.", "The gap depends on the order: in r²SCAN+U and on the same k-points, another state, with opposed spins and no net moment, has a gap that is 0.19 eV wider."], "on_the_method": {"known_error": "We have no test on magnets or on bands as narrow as its holes', whose masses depend strongly on the functional and the U, and whose real carriers often hop as small polarons."}}, "run_times": {"this_property": ["r²SCAN+U single point with band energies, 5 runs (10 atoms, 288 k-points, spin-polarised): from 8 s (bands at 69 k-points) to 20 s (bands at 320 k-points) on 16 vCPUs (AMD EPYC), summing to 84 s.", "r²SCAN+U single point with band energies (10 atoms, 288 k-points, bands at 1 k-point, spin-polarised): 16 s on 4 vCPUs (AMD EPYC).", "BoltzTraP2, band interpolation and Boltzmann transport (10 atoms, 7 bands, 572 irreducible k-points): 9 s on 4 vCPUs (AMD EPYC).", "Together these used 24 vCPU-minutes."]}}